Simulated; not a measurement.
{"formula": "C13H9CoN5O5", "space_group": "C2/c", "property": "magnetic ordering temperature, exchange couplings and magnons", "method": {"name": "r²SCAN+rVV10 fit to collinear orders' energies, with a classical Monte Carlo", "program": "The DFT code and UppASD 6.0.2", "known_error": "On insulators in our tests, it came within a quarter of the measured ordering temperature for 8 of 17, and was mostly too high."}, "notes": ["These values belong to the calculated collinear order, which may well not be the real one, and another order would have others.", "The couplings are from the energies of collinear orders, with the relaxed crystal held. 11 runs were made, in cells of up to 132 atoms. The k-meshes have 8 to 16 points.", "The Curie–Weiss temperature is much rougher than an ordering temperature, and can have the wrong sign where couplings compete.", "A coupling's neighbours are the number of such pairs that an atom of its first site has, on average.", "With the same couplings, quantum spins S would have mean-field and Curie–Weiss temperatures (S + 1)/S times as large as these classical ones.", "The remaining notes are on the crystal's structure and ground state.", "Without a U, the gap in r²SCAN+rVV10 of a compound with moments on an open d shell can be several times too narrow.", "r²SCAN+rVV10 can choose the wrong magnetic order, or give one to a crystal that really has none."], "caution": "Some of these results are doubtful; see the notes after them.", "structure": {"cell": {"a": 12.347, "b": 13.637, "c": 7.371, "beta": 94.43}, "sites": [["Co", "4a", 0, 0, 0], ["C", "4e", 0, 0.1752, 0.25], ["C", "4e", 0, 0.2853, 0.25], ["C", "4e", 0, 0.4888, 0.25], ["C", "8f", 0.0812, 0.3355, 0.1676], ["C", "8f", 0.0839, 0.4374, 0.1768], ["C", "8f", 0.1785, 0.409, 0.5934], ["C", "8f", 0.2204, 0.1096, 0.4587], ["C", "8f", 0.2299, 0.0473, 0.9241], ["O", "4e", 0, 0.9176, 0.25], ["O", "8f", 0.0375, 0.1337, 0.1159], ["O", "8f", 0.0873, 0.2214, 0.7464], ["N", "4e", 0, 0.822, 0.25], ["N", "8f", 0.1638, 0.023, 0.4686], ["N", "8f", 0.1723, 0.4903, 0.1146], ["H", "4e", 0, 0.568, 0.25], ["H", "8f", 0.1123, 0.3602, 0.6145], ["H", "8f", 0.1417, 0.294, 0.1018], ["H", "8f", 0.1847, 0.1786, 0.4928], ["H", "8f", 0.2078, 0.1234, 0.9092]], "relaxed_in": "r²SCAN+rVV10", "starting_structure": "a measured one from the Crystallography Open Database"}, "values": {"curie_temperature_K": null, "mean_field_temperature_K": 3.3, "curie_weiss_temperature_K": 3.3, "model_keeps_the_order": true, "magnon_bandwidth_meV": 1.2, "mean_spins_with_what_they_induce_μB": {"Co": 3.0}, "chief_couplings": [{"pair": "Co–Co", "distance_Å": 3.69, "neighbours": 2, "J_meV": 0.45}, {"pair": "Co–Co", "distance_Å": 7.37, "neighbours": 2, "J_meV": -0.02}]}, "ground_state": {"method": "r²SCAN+rVV10", "program": "dft", "energy_above_hull_meV_per_atom": 321, "magnetic_order": "ferromagnetic", "kind_of_order_is_decided_in_this_method": false}, "notes_on_the_results": {"notes": ["They are fitted to E = −Σ J e·e over pairs of unit vectors, so a positive J favours parallel spins. There are 3 couplings, out to 9.2 Å, which take in those of longer bonds. Of the couplings, 1 is too small to tell from none, and taken as none. The fit misses the energies by 0.01 meV per spin, where those energies span 0.92 meV per spin.", "All of one atom's couplings add up to: Co +0.85 meV.", "In the model this order is stable against every small turn, so no spiral, canting or other order lies lower.", "In a classical Monte Carlo (UppASD) it orders at 0.09 K, against 3.3 K in mean field. Its couplings of over a twentieth of the strongest join the spins only into chains. The Monte Carlo's figure then rests on what little holds the order together, and on the shape of the sample that was simulated, so it isn't given as a value. Whether and where the real crystal orders would also depend on quantum fluctuations and on the anisotropy, which is left out.", "The magnons are from linear spin-wave theory without anisotropy, and some spins twist almost freely, at least in one direction, so no stiffness is given for the long waves.", "The remaining notes are on the crystal's structure and ground state.", "The magnetic order is undecided, since the lowest states are too close to rank with confidence."]}, "run_times": {"this_property": ["r²SCAN+rVV10 single point, 11 runs (spin-polarised): from 18 s (66 atoms, 16 k-points) to 44 s (132 atoms, 2×2×2 k-mesh) on 16 vCPUs (AMD EPYC), summing to 6.6 min.", "UppASD, classical Heisenberg Monte Carlo temperature scan with the model's ground state and spin waves (2 spins and 4 couplings per cell, supercells of some thousands of spins): 40 s on 16 vCPUs (AMD EPYC).", "Together these used 1.9 vCPU-hours."]}}